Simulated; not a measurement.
{"formula": "SbCl5", "space_group": "P6_3/mmc", "property": "refractive index and optical absorption", "method": {"name": "r²SCAN+rVV10 by independent particles, moved to HSE06's gap, without excitons, local fields, phonons or spin–orbit coupling", "program": "dft", "known_error": "In our tests on three crystals of molecules or rare-gas atoms the refractive index was 6 to 9% too high, partly because their relaxed cells are denser than the measured ones."}, "notes": ["If p, d or f levels of Sb form a band edge, spin–orbit coupling mixes them, which can brighten a weak or forbidden transition, though not one that parity forbids.", "The onsets rest on HSE06's gap, which is too narrow in such crystals, and leave out excitons, which lower a real edge and so take back much of that error, or reverse it. In our two tests, that gap lay 0.3 and 0.4 eV above the measured edge of absorption.", "The remaining notes are on the crystal's structure and ground state.", "A real form can lie above another if it is made at high pressure or temperature. DFT can also misrank two forms, as r²SCAN puts rutile above anatase, and hcp Co above bcc."], "caution": "The crystal's structure or ground state is in some doubt; see the notes after the results.", "structure": {"cell": {"a": 7.339, "c": 7.882}, "sites": [["Sb", "2c", "1/3", "2/3", 0.25], ["Cl", "4f", "1/3", "2/3", 0.5492], ["Cl", "6h", 0.152, 0.304, 0.25]], "relaxed_in": "r²SCAN+rVV10", "starting_structure": "a measured one from the Crystallography Open Database"}, "values": {"refractive_index_at_long_wavelengths": 1.8, "electronic_permittivity": 3.23, "refractive_index_at_589_nm": 1.85, "refractive_index_at_589_nm_by_polarisation": {"across c": 1.83, "along c": 1.9}, "birefringence_at_long_wavelengths": 0.059, "birefringence_at_589_nm": 0.071, "abbe_number": 20, "onset_of_direct_absorption_at_1_per_μm_eV": 3.37, "onset_above_band_gap_eV": 0.51, "onset_of_direct_absorption_at_10_per_μm_eV": 4.14, "direct_absorption_at_589_nm_per_μm": 0, "efficiency_of_an_ideal_solar_cell_0.5_μm_thick_by_direct_absorption_percent": 1.7}, "ground_state": {"method": "r²SCAN+rVV10", "program": "dft", "energy_above_hull_meV_per_atom": 30, "magnetic_order": "none"}, "notes_on_the_results": {"notes": ["Every transition is moved up by 0.91 eV, which makes the least direct gap 2.85 eV, as in HSE06. That is also its band gap.", "The transition across r²SCAN+rVV10's least direct gap, at Γ, is forbidden or nearly so: its Kane energy 2|p|²/m is under 0.01 eV. The first transition at that point whose mean Kane energy is 1 eV or more lies 1.62 eV higher.", "Direct absorption that is under 1 per μm, but can still matter in a thick piece, begins at the least direct gap of 2.85 eV.", "The polarisations' onsets lie close together: their spread, from where one reaches 1 per μm to where all do, is 0.06 eV.", "Up to 10 eV, the mean ε₂, smoothed by 0.1 eV, has peaks of 1.9 at 4.6 eV, 6.0 at 7.6 eV and 4.5 at 8.5 eV.", "Sunlight (AM1.5G) offers 2.7 mA/cm² above the band gap of 2.85 eV, of which a film 500 nm thick on a mirror, with no reflection at its front, absorbs 0.7. With only the radiative loss of a perfect absorber with that gap, a film's efficiency would be 1.7%.", "The remaining notes are on the crystal's structure and ground state.", "The crystal lies 30 meV per atom above another structure of this formula, a measured one (COD 1535165) in space group P2_1/c, made of separate Sb₂Cl₁₀ molecules.", "In our tests on crystals of molecules, so narrow a gap in r²SCAN+rVV10 was typically 25 to 40% narrower than HSE06's, which may itself be too narrow."]}, "run_times": {"this_property": ["HSE06 single point with band energies (12 atoms, 3×3×3 k-mesh, bands at 4 k-points): 16 s on 16 vCPUs (Intel Xeon).", "r²SCAN+rVV10 single point with independent-particle optics (12 atoms, 4×4×4 k-mesh, 115 bands, k·p interpolation between the k-points): 83 s on 4 vCPUs (Intel Xeon).", "r²SCAN+rVV10 single point with independent-particle optics (12 atoms, 4×4×4 k-mesh, 1 k-point for the optics, 24 empty bands): 29 s on 4 vCPUs (Intel Xeon).", "Together these used 12 vCPU-minutes."]}}